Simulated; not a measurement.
{"formula": "FeZn2Ga", "space_group": "I4/mmm", "property": "Bader charges", "method": {"name": "r²SCAN, with Bader's analysis of the density", "program": "our DFT code", "known_error": "In our tests on over 100 crystals, our DFT code's and VASP's mean charges of an element differed by 0.01 e in the median, and by about 0.3 e at most, in perchlorates, where our DFT code's match a calculation with all the electrons."}, "notes": ["A Bader charge is not an oxidation state: in a salt it's usually smaller, and in an alloy it also counts how the atoms share the space.", "Our own script averages the atoms' charges, and gives any maximum of the density on a bond between two like atoms of a non-metal or metalloid to those atoms.", "Electrons between the atoms, as in an electride, count as an atom's unless the density has a maximum there.", "The remaining notes are on the crystal's structure and ground state.", "r²SCAN puts the magnetic metals Cr, Fe and Co too low in energy beside many of their compounds, so one that has been made can seem unstable, most of all where that element is among its competing phases.", "r²SCAN can give a metal moments that are too large, or that the real one lacks, and can choose the wrong order."], "caution": "The crystal's structure or ground state is in some doubt; see the notes after the results.", "structure": {"cell": {"a": 3.612, "c": 8.13}, "sites": [["Fe", "2a", 0, 0, 0], ["Zn", "4d", 0, 0.5, 0.25], ["Ga", "2b", 0, 0, 0.5]], "relaxed_in": "r²SCAN", "starting_structure": "a calculated one from the Alexandria database"}, "values": {"mean_charges_e": {"Fe": 0.01, "Zn": 0.0, "Ga": 0.0}, "mean_basin_volumes_Å3": {"Fe": 13.0, "Zn": 13.0, "Ga": 14.1}}, "ground_state": {"method": "r²SCAN", "program": "our DFT code", "energy_above_hull_meV_per_atom": 64, "magnetic_order": "antiferromagnetic"}, "notes_on_the_results": {"notes": ["The remaining notes are on the crystal's structure and ground state.", "The crystal's relaxation moved far from the starting structure.", "The crystal's relaxation began in space group Immm with 4 atoms in the primitive cell, and ended within 0.03 Å of the higher symmetry of space group I4/mmm."]}, "run_times": {"this_property": ["Our DFT code, r²SCAN single point with Bader charges (8 atoms, 800 k-points, spin-polarised): 92 s on 4 vCPUs (Intel Xeon)."]}}